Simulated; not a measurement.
{"formula": "K2NiF4", "space_group": "I4/mmm", "property": "shifts of the vibrations at Γ with pressure", "method": {"name": "harmonic modes at Γ, from force constants by displacements in r²SCAN+U, in cells with 2% less and more volume, with the shape and atoms relaxed, in the same magnetic order", "program": "The DFT code, with our own scripts for the modes and their slopes", "known_error": "We haven't tested a magnet's slopes against measurement, but in 14 insulators without moments, half of 62 measured slopes, all under 10 cm⁻¹ per GPa, were met within 0.4."}, "notes": ["A Grüneisen parameter is −d ln ν/d ln V, and a slope is that times the frequency over the bulk modulus, both at zero pressure and 0 K.", "In our tests, two codes' Grüneisen parameters differed by up to 0.15 for lines above 170 cm⁻¹, and mostly by up to 0.4 for those from 90 to 150, and none under 90 was compared. For a line near 90 cm⁻¹ that pressure softens fast, they were −5.9 and −4.4.", "Polar modes are taken at their transverse frequencies.", "The magnetic order lowers the symmetry, and so splits some lines. Their means are given.", "The remaining notes are on the crystal's structure and ground state.", "In our tests on five chlorides and bromides, the gap in r²SCAN with a U was up to 1.5 eV too narrow. We have tested no fluoride, whose gap may be several eV too narrow.", "r²SCAN+U can choose the wrong magnetic order, or give one to a crystal that really has none."], "values": {"highest_mode_slope_cm-1_per_GPa": 19.1, "highest_mode_gruneisen_parameter": 2.3, "least_gruneisen_parameter_of_modes_from_50_cm-1": 0.28, "modes": [{"frequency_cm-1": 111, "symmetry": "Eg", "allowed_in": "Raman", "gruneisen_parameter": 1.4, "slope_cm-1_per_GPa": 2.9, "kinetic_energy_and_motion": "K 96%"}, {"frequency_cm-1": 130, "symmetry": "Eu", "allowed_in": "infrared", "gruneisen_parameter": 2.1, "slope_cm-1_per_GPa": 5.0, "kinetic_energy_and_motion": "K 62%, F 22%, Ni 17%"}, {"frequency_cm-1": 165, "symmetry": "Eg", "allowed_in": "Raman", "gruneisen_parameter": 1.3, "slope_cm-1_per_GPa": 3.9, "kinetic_energy_and_motion": "F 96%"}, {"frequency_cm-1": 171, "symmetry": "A2u", "allowed_in": "infrared", "gruneisen_parameter": 3.14, "slope_cm-1_per_GPa": 9.8, "kinetic_energy_and_motion": "K 63%, F 19%, Ni 18%"}, {"frequency_cm-1": 181, "symmetry": "Eu", "allowed_in": "infrared", "gruneisen_parameter": 0.85, "slope_cm-1_per_GPa": 2.8, "kinetic_energy_and_motion": "F 90%"}, {"frequency_cm-1": 186, "symmetry": "A1g", "allowed_in": "Raman", "gruneisen_parameter": 2.36, "slope_cm-1_per_GPa": 8.0, "kinetic_energy_and_motion": "K 100%"}, {"frequency_cm-1": 210, "symmetry": "B2u", "allowed_in": "neither Raman nor infrared", "gruneisen_parameter": 0.62, "slope_cm-1_per_GPa": 2.4, "kinetic_energy_and_motion": "F 100%"}, {"frequency_cm-1": 242, "symmetry": "Eu", "allowed_in": "infrared", "gruneisen_parameter": 0.53, "slope_cm-1_per_GPa": 2.3, "kinetic_energy_and_motion": "F 70%, Ni 29%"}, {"frequency_cm-1": 283, "symmetry": "A2u", "allowed_in": "infrared", "gruneisen_parameter": 0.28, "slope_cm-1_per_GPa": 1.4, "kinetic_energy_and_motion": "F 78%, Ni 22%"}, {"frequency_cm-1": 378, "symmetry": "A1g", "allowed_in": "Raman", "gruneisen_parameter": 0.97, "slope_cm-1_per_GPa": 6.6, "kinetic_energy_and_motion": "F 100%; stretches Ni–F"}, {"frequency_cm-1": 380, "symmetry": "A2u", "allowed_in": "infrared", "gruneisen_parameter": 1.0, "slope_cm-1_per_GPa": 6.9, "kinetic_energy_and_motion": "F 67%, Ni 32%; stretches Ni–F"}, {"frequency_cm-1": 456, "symmetry": "Eu", "allowed_in": "infrared", "gruneisen_parameter": 2.3, "slope_cm-1_per_GPa": 19.1, "kinetic_energy_and_motion": "F 83%, Ni 17%; stretches Ni–F"}], "bulk_modulus_GPa": 55, "percent_change_of_axes_for_1_percent_of_volume": {"a": 0.31, "c": 0.38}}, "measured": ["Measured: bulk modulus 56.3 GPa (powder, 300 K, Murnaghan fit, X-ray diffraction).", "Measured: bulk modulus 56.3 GPa (powder, 298 K, high-pressure XRD)."], "structure": {"cell": {"a": 4.01, "c": 13.039}, "sites": [["K", "4e", 0, 0, 0.3548], ["Ni", "2a", 0, 0, 0], ["F", "4c", 0, 0.5, 0], ["F", "4e", 0, 0, 0.1539]], "relaxed_in": "r²SCAN+U (U = 2.4 eV on Ni)", "starting_structure": "a measured one from the Crystallography Open Database"}, "ground_state": {"method": "r²SCAN+U", "program": "dft", "energy_above_hull_meV_per_atom": 0, "magnetic_order": "antiferromagnetic"}, "notes_on_the_results": {"notes": ["A separate calculation of its harmonic spectrum, by frozen waves, found no imaginary mode at its own wavevectors."]}, "run_times": {"this_property": ["r²SCAN+U relaxation in a fixed cell, 6 runs (14 atoms, 200 k-points, spin-polarised): from 11 s (1 step) to 26 s (4 steps) on 16 vCPUs (AMD EPYC), summing to 1.7 min.", "r²SCAN+U finite-difference Γ-point phonons with their ground state, 3 runs (14 atoms, 48 k-points, spin-polarised): 64 to 83 s each on 16 vCPUs (Intel Xeon), summing to 3.7 min.", "Together these used 87 vCPU-minutes."]}}